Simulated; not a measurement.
{"formula": "CaLaPS", "space_group": "R3m", "property": "orbital make-up of the electronic states", "method": {"name": "r²SCAN+rVV10, with Löwdin's projections of the states", "program": "our DFT code", "known_error": "In our tests on 61 crystals, our DFT code and VASP agreed within 0.05 eV on a centre and 1 point on a share nine times in ten, but another choice of orbitals often changes a share by 10 to 60% of itself, and typically moves a centre by 0.1 eV, or by 0.3 for an early metal's d and 0.7 for a metal's p."}, "notes": ["Our DFT code projects the states on free atoms' orbitals, made orthogonal by Löwdin's method, and our own script averages over energy, so counts and shares are approximate.", "A shell's centre is the mean energy of the middle 80% of its filled states, over all its element's atoms, and its marks are the means around their 10% and 90% points. Its count includes its share of the bonds, so a formally empty shell has one too.", "Energies are from the valence-band top, and states are counted down to −12 eV, or −17 for La 5d, P 3p and S 3p. A shell may have gaps between its marks, so its centre is a mean and needn't be a level. Weight in a distant band can pull a mark far out, and the centre too.", "The shares of the highest filled and the lowest empty state are means over any states that are degenerate with them. Those within 0.3 eV can differ, since a flatter band nearby can outweigh that state.", "The rest of the states lies in shells that aren't named, such as most elements' outer s, or in no orbital, as between the atoms. Most metals' empty p shells aren't projected on, so their neighbours' counts and shares take in part of that weight.", "The empty d shell of Ca is projected on for the shares, and not for the counts.", "The d shells of Ca and La are wide enough to take in part of the neighbours' states, so their weight in the filled states can be too high.", "The f shell of La is empty in the free atom, so its count is mixed in from other states, and its weight in the filled states depends much on the projection.", "The remaining notes are on the crystal's structure and ground state.", "The gap in r²SCAN+rVV10 is typically 20 to 30% too narrow, by our tests."], "values": {"filled_shells": {"La 5d": {"electrons_per_atom": 1.9, "centre_eV": null, "lower_mark_eV": null, "upper_mark_eV": -0.5}, "La 4f": {"electrons_per_atom": 0.2, "centre_eV": -1.0, "lower_mark_eV": -3.7, "upper_mark_eV": -0.3}, "P 3p": {"electrons_per_atom": 4.3, "centre_eV": -0.8, "lower_mark_eV": -2.1, "upper_mark_eV": -0.3}, "S 3p": {"electrons_per_atom": 5.0, "centre_eV": -2.57, "lower_mark_eV": -3.2, "upper_mark_eV": -1.5}}, "shares_within_0.3_eV_of_the_valence_band_top_percent": {"P 3p": 62, "La 5d": 13, "S 3p": 11, "Ca 3d": 6, "La 4f": 5, "the rest": 2}, "shares_within_0.3_eV_of_the_conduction_band_bottom_percent": {"La 5d": 55, "Ca 3d": 30, "P 3p": 6, "La 4f": 2, "S 3p": 1, "the rest": 5}, "shares_of_the_highest_filled_state_percent": {"P 3p": 61, "S 3p": 17, "La 5d": 11, "La 4f": 8, "Ca 3d": 2, "the rest": 1}, "shares_of_the_lowest_empty_state_percent": {"La 5d": 57, "Ca 3d": 32, "P 3p": 5, "La 4f": 1, "the rest": 4}}, "structure": {"cell": {"a": 4.196, "c": 20.209}, "sites": [["Ca", "3a", 0, 0, 0], ["La", "3a", 0, 0, 0.4949], ["P", "3a", 0, 0, 0.7492], ["S", "3a", 0, 0, 0.2504]], "relaxed_in": "r²SCAN+rVV10", "starting_structure": "a calculated one from the Alexandria database"}, "ground_state": {"method": "r²SCAN+rVV10", "program": "our DFT code", "energy_above_hull_meV_per_atom": 77, "magnetic_order": "none"}, "notes_on_the_results": {"notes": ["Part of La 5d lies far down, among the s bands, which pull its lower mark down to −9.5 eV, and can pull its centre too, which comes out at −2.45 eV, so neither is given as a value."]}, "run_times": {"this_property": ["Our DFT code, r²SCAN+rVV10 single point with density of states, 2 runs (4 atoms, 7×7×7 k-mesh, 16×16×16 k-mesh for the density of states): 12 to 15 s each on 16 vCPUs (AMD EPYC).", "Of these, the runs added for the analysis of the shells (methods run: r²SCAN+rVV10) used 4.0 vCPU-minutes.", "Of these, the runs added for the analysis of the band edges (methods run: r²SCAN+rVV10) used 3.2 vCPU-minutes.", "A calculation may also rest on runs that weren't added for it."]}}